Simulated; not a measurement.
{"formula": "HfZrO4", "space_group": "Cmmm", "property": "a dopant's or impurity's charge states, levels and formation energy", "of": {"defect": "Ca on Zr's site"}, "series": ["Guests on Zr's site in HfZrO4 (Cmmm)", "Ca on Zr's site in different crystals"], "results": {"r²SCAN": {"method": {"name": "r²SCAN supercell at one k-point, searched from several starting structures in PBEsol, corrected for its size, and set against HSE06's band edges, with the energies of the states that are stable or nearly so from a larger supercell of 144 atoms", "program": "VASP 6.6.1 for the supercells and the alignment of the band edges, and our DFT code for the host's permittivities, gap in HSE06 and competing phases, with our own scripts for the search, the relaxations and the size correction", "known_error": "As it's run here, against 16 measured levels of s and p elements on a site (12 in Si or Ge), this method was 0.09 eV off on average, or 7% of the gap (34% at worst), where guessing mid-gap is 31% off. That passed our mark. It gave no value for 2 more. The tests of the method as it's run here weren't blind: the calculation, and our rules for which values count, were refined after results on those cases had been seen, though nothing was fitted to them. Localised holes have come out as much as 0.8 eV too deep, which for Zn in Ga₂O₃ was 108% of the measured depth. Formation energies were checked only for 8 interstitial 3d metals in Si, and were 0.43 eV (16%) from measured ones on average, and mostly too low.", "formation_energies": "They are VASP's, all raised by 0.03 eV, which is our DFT code's difference from it on single points at a charge of −2, each with its own elements. That is because VASP's PAW files here are lighter."}, "values": {"host_band_gap_in_HSE06_eV": 5.3, "stable_charges": [0, -1, -2], "further_charges_may_be_stable": true, "transition_levels": [{"charges": "0/-1", "above_valence_band_eV": null, "below_conduction_band_eV": null}, {"charges": "-1/-2", "rests_on": "the carrier's orbital in the distorted cell without it, which avoids self-interaction", "above_valence_band_eV": 0.82, "below_conduction_band_eV": 4.48, "kind": "hole localised at the defect"}], "formation_energy_with_fermi_level_at_valence_band_top_eV": {"0": 4.37, "-1": 4.45, "-2": 5.26}, "formation_energy_with_fermi_level_in_mid_gap_eV": -0.04, "growth_for_these_energies": {"favours_the_defect": "most", "chemical_potentials_from_elements_at_0_K_eV": {"Ca": -5.74, "Zr": -9.04}, "in_equilibrium_with": ["the phases into which the crystal would decompose, in its place", "O₂ gas at 1000 K and 1 bar", "solid CaHfO₃ from the Materials Project", "solid ZrO₂ from the Materials Project", "solid HfO₂ from the Materials Project"]}, "unpaired_electrons": {"0": 0, "-1": 1, "-2": 0}, "capture_of_a_carrier": {"charge_before": -1, "captures": "electron", "zero_phonon_line_eV": 4.48, "relaxation_energy_eV": 1.32, "mean_phonon_energy_meV": 50, "huang_rhys_factor": 26.4, "classical_barrier_to_nonradiative_capture_eV": 1.88, "emission_peak_if_radiative_eV": 3.16, "emission_width_at_300_K_eV": 0.7}}, "bader_charges": {"method": "Bader's partition of r²SCAN's density in our DFT code, on VASP's structures and spins, in units of e. They are usually much smaller than formal charges.", "by_the_cell's_charge": {"0": {"guest": 1.57, "atom_that_it_replaces": 2.72, "nearest_neighbours": [{"element": "O", "count": 6, "mean_charge": -1.14, "in_the_perfect_crystal": -1.36}]}, "−2": {"guest": 1.58, "atom_that_it_replaces": 2.72, "nearest_neighbours": [{"element": "O", "count": 6, "mean_charge": -1.35, "in_the_perfect_crystal": -1.36}]}}}, "second_code": {"method": "Our DFT code repeated the stable states in r²SCAN as single points on VASP's structures and spins, with its own PAW files and its own energies of the elements. It then searched each for a lower electronic state, with the spin free and the atoms held. The structures, the band edges, any change in a larger supercell and any hydrogen-like estimate are taken from the first calculation, so those aren't checked. For a localised carrier only the closed shell at its structure was repeated, since its energy is taken from that.", "levels_above_valence_band": {"(−1/−2)": {"VASP_eV": 0.82, "dft_eV": 0.83, "difference_as_percent_of_the_gap": 0.3}}, "formation_energy_from_the_elements_in_mid_gap": {"VASP_eV": 3.25, "dft_eV": 3.27, "difference_as_percent": 0.9}, "search_by_charge": {"0": "It found no state more than 0.05 eV lower.", "−2": "It found no state more than 0.05 eV lower."}}}, "HSE06": {"method": {"name": "HSE06 supercell at one k-point, with the atoms relaxed from where r²SCAN left them after a search in PBEsol, and also from where the other hybrid did, and corrected for its size, with r²SCAN's changes of energy in a larger supercell of 144 atoms", "program": "Our DFT code, after the semilocal runs in VASP 6.6.1, with our own scripts for the search, the relaxations and the size correction", "known_error": "As it's run here, against 18 measured levels of s and p elements on a site (13 in Si or Ge), this method was 0.08 eV off on average, or 9% of the gap (36% at worst), and mostly too high, where guessing mid-gap is 32% off. That passed our mark. The tests of the method as it's run here weren't blind: the calculation, and our rules for which values count, were refined after results on those cases had been seen, though nothing was fitted to them. It usually binds a localised hole less deeply than the study in r²SCAN does."}, "values": {"host_band_gap_eV": 5.36, "stable_charges": [1, -2], "further_charges_may_be_stable": true, "transition_levels": [{"charges": "+1/-2", "above_valence_band_eV": 0.67, "below_conduction_band_eV": 4.69}]}}, "DD-RSH-CAM": {"method": {"name": "DD-RSH-CAM supercell at one k-point, with the atoms relaxed from where r²SCAN left them after a search in PBEsol, and also from where the other hybrid did, and corrected for its size, with r²SCAN's changes of energy in a larger supercell of 144 atoms", "program": "Our DFT code, after the semilocal runs in VASP 6.6.1, with our own scripts for the search, the relaxations and the size correction", "known_error": "As it's run here, against 16 measured levels of s and p elements on a site (13 in Si or Ge), this method was 0.10 eV off on average, or 10% of the gap (42% at worst), and mostly too high, where guessing mid-gap is 31% off. That passed our mark. It gave no value for 2 more. The tests of the method as it's run here weren't blind: the calculation, and our rules for which values count, were refined after results on those cases had been seen, though nothing was fitted to them. Localised holes have come out over 1 eV too deep, which for Li in MgO is over 150% of the measured depth."}, "values": {"host_band_gap_eV": 6.52, "stable_charges": [2, 1, -1, -2], "transition_levels": [{"charges": "+2/+1", "above_valence_band_eV": 0.86, "below_conduction_band_eV": 5.66}, {"charges": "+1/-1", "above_valence_band_eV": 1.36, "below_conduction_band_eV": 5.16}, {"charges": "-1/-2", "above_valence_band_eV": 1.64, "below_conduction_band_eV": 4.88}], "further_charges_may_be_stable": true}}}, "agreement": "The functionals r²SCAN, HSE06 and DD-RSH-CAM agree that this defect can turn negative (an acceptor level), but not on whether it can also turn positive (a donor level): in r²SCAN it is stable at a charge of 0, −1 and −2; in HSE06 at +1 and −2; in DD-RSH-CAM at +2, +1, −1 and −2. A level counts here however deep it is, and needn't dope the crystal. In r²SCAN a state at a disputed charge isn't counted, so that difference may not be real. Further charges may be stable in each. The one level that can be compared is (−1/−2): r²SCAN and DD-RSH-CAM put it 15% and 25% of the way up their gaps, and differ by 10% of the gap. Levels that aren't settled in r²SCAN are left out of this comparison, and may differ more. These results aren't independent: the hybrids start from r²SCAN's structures and spins, or from each other's, and try no other charge, and r²SCAN takes HSE06's band edges. At a charge of +2 their spins differ, with a net moment of 0 μB in HSE06 and 2 μB in DD-RSH-CAM.", "formation_energy_from_the_elements_in_mid_gap": {"about": "The guest comes from its element at 0 K, and any atom that it replaces returns to its own, so no compound limits their chemical potentials. The Fermi level is in the middle of HSE06's gap, and each method has its own lowest charge there. The elements have r²SCAN's structures and magnetic orders in each method, but for weak moments and moves worth under 0.05 eV, and any change that r²SCAN found in a larger supercell is added in each. Unless it's noted otherwise, the r²SCAN and rev-vdW-DF2 values are VASP's, shifted by our DFT code's difference from it on single points in r²SCAN. The HSE06 value comes from the same code and supercells as its levels, with no dispersion forces. The rev-vdW-DF2 value comes from single points in VASP on r²SCAN's structures and spins, at each charge within 0.5 eV of the lowest in r²SCAN. HSE06's and rev-vdW-DF2's formation energies haven't been checked against measurements. HSE06's value rests on elemental Zr, and a hybrid is poorly suited to a metal with partly filled d bands.", "r²SCAN": {"program": "VASP, shifted towards our DFT code", "charge": -2, "energy_eV": 3.27}, "HSE06": {"program": "our DFT code", "charge": -2, "energy_eV": 3.43, "by_charge_with_fermi_level_at_valence_band_top_eV": {"+1": 6.78, "−2": 8.79}}, "rev-vdW-DF2": {"program": "VASP, shifted towards our DFT code", "charge": -2, "energy_eV": 2.86}, "agreement": {"on_the_sign": "they agree", "spread_eV": 0.57, "spread_as_percent_of_the_mean_size": 18}}, "explaining_quantities": {"about": "These are for the first supercell, and the charges that came out stable, except those whose energy is only an estimate. Each functional relaxes from the last one's structure, and stops once it's predicted to gain under 8 meV more (16 in r²SCAN, after its first step), so distances may be a few hundredths of an Å off its own minimum, or still the last one's. One k-point can split bonds that should be equal, by as much as 6% for a soft centre in a narrow gap, and so a splitting of that size doesn't show a real distortion. A guest's move off its site may be false too. Orbitals are Kohn–Sham ones at the supercell's one k-point, which misses the band edges, and count from that functional's own valence-band top with no correction for the cell's charge, so they aren't transition levels. The nearest atoms needn't all be bonded.", "host_band_edges_on_r²SCAN's_structure_with_the_mean_potentials_aligned": {"r²SCAN": {"valence_band_top_eV": 0.0, "conduction_band_bottom_eV": 4.17}, "HSE06": {"valence_band_top_eV": -0.7, "conduction_band_bottom_eV": 4.59}}, "host_static_permittivity_in_r²SCAN_principal_values": [27.3, 30.3, 32.2], "r²SCAN": {"moments_and_shares": "within VASP's atomic spheres", "nearest_atoms_of_the_replaced_atom_Å": {"O": [2.11, 2.11, 2.11, 2.11, 2.11, 2.11]}, "by_charge": {"0": {"no_atom_moved_in_this_functional": true, "nearest_atoms_Å": {"O": [2.14, 2.19, 2.23, 2.24, 2.32, 2.34]}, "guest_off_its_site_Å": 0.32, "largest_move_of_a_host_atom_Å": 1.14, "the_cell's_moment_μB": 0, "highest_filled_orbital": {"eV": -0.06, "percent_on_the_guest": 0}, "lowest_empty_orbital": {"eV": 3.55, "percent_on_the_guest": 0}}, "-1": {"nearest_atoms_Å": {"O": [2.23, 2.23, 2.24, 2.25, 2.29, 2.34]}, "guest_off_its_site_Å": 0.08, "largest_move_of_a_host_atom_Å": 0.2, "percent_of_the_trapped_carrier_on_the_guest": 0}, "-2": {"no_atom_moved_in_this_functional": true, "nearest_atoms_Å": {"O": [2.23, 2.23, 2.28, 2.28, 2.28, 2.28]}, "guest_off_its_site_Å": 0.01, "largest_move_of_a_host_atom_Å": 0.18, "the_cell's_moment_μB": 0, "highest_filled_orbital": {"eV": -0.12, "percent_on_the_guest": 0}, "lowest_empty_orbital": {"eV": 4.35, "percent_on_the_guest": 0}}}}, "HSE06": {"moments_and_shares": "Hirshfeld's and Voronoi's, in our DFT code", "nearest_atoms_of_the_replaced_atom_Å": {"O": [2.1, 2.1, 2.1, 2.1, 2.11, 2.11]}, "by_charge": {"+1": {"nearest_atoms_Å": {"O": [2.12, 2.15, 2.2, 2.3, 2.39, 2.43]}, "guest_off_its_site_Å": 0.35, "largest_move_of_a_host_atom_Å": 1.37, "the_cell's_moment_μB": 1, "moment_on_the_guest_μB": 0.02, "highest_filled_orbital": {"eV": -0.14, "percent_on_the_guest": 0}, "lowest_empty_orbital": {"eV": 2.1, "percent_on_the_guest": 3}}, "-2": {"nearest_atoms_Å": {"O": [2.24, 2.24, 2.28, 2.28, 2.28, 2.29]}, "guest_off_its_site_Å": 0.01, "largest_move_of_a_host_atom_Å": 0.19, "the_cell's_moment_μB": 0, "highest_filled_orbital": {"eV": -0.14, "percent_on_the_guest": 0}, "lowest_empty_orbital": {"eV": 5.49, "percent_on_the_guest": 0}}}}, "DD-RSH-CAM": {"moments_and_shares": "Hirshfeld's and Voronoi's, in our DFT code", "nearest_atoms_of_the_replaced_atom_Å": {"O": [2.09, 2.09, 2.09, 2.09, 2.11, 2.11]}, "by_charge": {"+2": {"nearest_atoms_Å": {"O": [2.12, 2.12, 2.18, 2.32, 2.35, 2.4]}, "guest_off_its_site_Å": 0.79, "largest_move_of_a_host_atom_Å": 1.04, "the_cell's_moment_μB": 2, "moment_on_the_guest_μB": 0.01, "highest_filled_orbital": {"eV": -0.12, "percent_on_the_guest": 0}, "lowest_empty_orbital": {"eV": 3.91, "percent_on_the_guest": 0}}, "+1": {"nearest_atoms_Å": {"O": [2.11, 2.15, 2.21, 2.31, 2.38, 2.44]}, "guest_off_its_site_Å": 0.38, "largest_move_of_a_host_atom_Å": 1.39, "the_cell's_moment_μB": 1, "moment_on_the_guest_μB": 0.02, "highest_filled_orbital": {"eV": -0.15, "percent_on_the_guest": 0}, "lowest_empty_orbital": {"eV": 3.74, "percent_on_the_guest": 4}}, "-1": {"nearest_atoms_Å": {"O": [2.23, 2.24, 2.24, 2.26, 2.3, 2.36]}, "guest_off_its_site_Å": 0.1, "largest_move_of_a_host_atom_Å": 0.22, "the_cell's_moment_μB": 1, "moment_on_the_guest_μB": 0.01, "highest_filled_orbital": {"eV": -0.15, "percent_on_the_guest": 0}, "lowest_empty_orbital": {"eV": 3.55, "percent_on_the_guest": 1}}, "-2": {"nearest_atoms_Å": {"O": [2.25, 2.25, 2.29, 2.29, 2.29, 2.29]}, "guest_off_its_site_Å": 0.0, "largest_move_of_a_host_atom_Å": 0.2, "the_cell's_moment_μB": 0, "highest_filled_orbital": {"eV": -0.13, "percent_on_the_guest": 0}, "lowest_empty_orbital": {"eV": 6.67, "percent_on_the_guest": 0}}}}}, "structure": {"host": {"relaxed_in": "r²SCAN", "relaxed_by": "our DFT code", "cell": {"a": 6.855, "b": 6.871, "c": 3.238}, "sites": [["Hf", "2a", 0, 0, 0], ["Zr", "2c", 0.5, 0, 0.5], ["O", "4g", 0.3043, 0, 0], ["O", "4j", 0, 0.1935, 0.5]], "starting_structure": "a calculated one from the Materials Project"}, "defect_in_r²SCAN": {"supercell_vectors_Å": [[6.855, -6.871, 0.0], [-6.855, -6.871, 0.0], [0.0, 0.0, -9.715]], "the_16_nearest_atoms_from_the_guest_by_charge_Å": {"0": [["O", -0.3, 2.12, -0.08], ["O", 1.23, -0.25, 1.79], ["O", -0.9, -1.84, -0.87], ["O", 1.23, -0.15, -1.86], ["O", -1.61, -0.21, 1.66], ["O", -1.52, -0.71, -1.63], ["Zr", -0.26, -0.19, 3.15], ["O", 3.14, 1.12, -0.03], ["Zr", -0.11, -0.17, -3.34], ["O", 3.2, -1.51, -0.06], ["Hf", 3.22, -0.21, 1.58], ["Hf", -0.27, 3.28, 1.55], ["Hf", 3.22, -0.19, -1.69], ["O", -0.27, 1.94, 3.16], ["Hf", -0.27, 3.34, -1.66], ["O", -3.61, 1.12, -0.09]], "-1": [["O", -0.1, -2.23, -0.01], ["O", -0.1, 2.23, -0.01], ["O", 1.36, 0.0, 1.78], ["O", 1.36, 0.0, -1.8], ["O", -1.49, 0.0, 1.74], ["O", -1.51, 0.0, -1.79], ["Zr", -0.09, 0.0, 3.18], ["Zr", 0.06, 0.0, -3.32], ["O", 3.35, -1.32, 0.0], ["O", 3.35, 1.32, 0.0], ["Hf", 3.34, 0.0, -1.63], ["Hf", 3.34, 0.0, 1.63], ["O", -3.49, 1.32, -0.03], ["O", -3.49, -1.32, -0.02], ["Hf", -0.09, 3.42, 1.6], ["Hf", -0.08, -3.42, 1.61]], "-2": [["O", 0.03, -2.23, 0.0], ["O", 0.01, 2.23, 0.0], ["O", -1.42, -0.02, -1.78], ["O", -1.42, 0.0, 1.78], ["O", 1.43, 0.0, 1.78], ["O", 1.43, 0.0, -1.78], ["Zr", 0.01, 0.0, -3.22], ["Zr", 0.01, 0.0, 3.22], ["O", -3.41, 1.32, 0.0], ["O", -3.42, -1.33, 0.0], ["O", 3.43, -1.33, 0.0], ["O", 3.43, 1.33, 0.0], ["Hf", -3.4, 0.0, -1.63], ["Hf", -3.4, 0.0, 1.63], ["Hf", 0.01, -3.43, -1.6], ["Hf", 3.41, 0.0, -1.63]]}}}, "notes": {"on all the methods": ["Charges from +2 to −2 were calculated, in a supercell of 72 atoms whose images lie 9.7 Å apart. There, at one mean-value k-point, away from Γ, VASP relaxed 58 defect structures with PBEsol, and then, with r²SCAN, the best at each charge that the defect held. A relaxation stops, often at its first step in the second functional, once it is predicted to gain under 4 meV more in the first or 8 meV in the second (16 after its first step), and that gain is counted. One that runs out of steps may have up to 50 meV left. The size correction (after Kumagai and Oba) uses a static permittivity of 27 to 32 by axis. Of the structures in PBEsol, 28 began from random distortions, at charges of +1, 0 and −2, and 24 of these came to no usable end. Where PBEsol left other forms near the best there, the lowest few were relaxed in r²SCAN too. Last, three in PBEsol began from the best structure of a nearby charge. That stage found no clearly lower state that is counted.", "Only the nearest neighbours are listed, so longer bonds may be left out.", "Every value leaves out spin–orbit coupling, which in r²SCAN hardly changes the host's gap.", "The host was relaxed with its symmetry kept. On a coarser k-mesh that both codes took, VASP's gap with the supercell's PAW files differs from our DFT code's in HSE06 by −0.014 eV (−0.3%), and in DD-RSH-CAM by −0.007 eV (−0.1%).", "DD-RSH-CAM's share of exact exchange comes from the electronic permittivity in r²SCAN, and wasn't made self-consistent. Fitted to the screening in the random-phase approximation on r²SCAN's bands, its inverse range is 1.44 Å⁻¹.", "The search can still miss a lower structure. In 91 settled defects of a random sample, twelve further random starting structures at each charge that they held lowered the least energy at some Fermi level by over 0.1 eV in 11, in r²SCAN's first supercell. The median of those falls was 0.4 eV (17% of the gap), and the largest 1.9 eV. Counting unstable charges too, 27 of 424 states fell by over 0.1 eV. This record's values include no such further random structures.", "To scale any error here, 0.1 eV is 1.9% of this crystal's gap in HSE06. The tests and other runs of ours that the methods' notes cite mostly used earlier builds of the programs."], "on r²SCAN": ["Aligned by the mean electrostatic potential, HSE06's valence-band top lies 0.70 eV below r²SCAN's, and its conduction-band bottom 0.42 eV above r²SCAN's, whose gap is 4.17 eV with the supercell's settings. Unless it is said below, a deep level stays put while those edges move, so its depth changes by that edge's shift.", "With r²SCAN, VASP also relaxed the states that are stable or nearly so in a larger supercell, of 144 atoms whose images lie 13.7 Å apart, and corrected them likewise. That changed their energies by −0.08 eV at 0, −0.03 eV at −1 with the hole trapped and +0.03 eV at −2. The results include those changes, while the structures and the relaxation that follows a capture are the first cell's. Any other charge takes the change of the nearest one that was repeated without a trapped carrier. Counting from the valence-band top, the first cell alone gave (0/−1) unsettled at 0.02 eV; (−1/−2) at 0.76 eV.", "The level (0/−1) isn't settled, since if the localised hole comes out too deep, it comes out too near the valence band. The crossing (0/−2) doesn't depend on that, and lies 0.44 eV above the valence-band top. At the level (−1/−2) the hole is localised on a single O (one with 1 Ca, 1 Hf and 1 Zr neighbours). Its energy is taken from the orbital that it empties, in the distorted cell with that orbital filled, since r²SCAN would spread it out, and moves with the valence-band top from r²SCAN to HSE06.", "At a charge of −2, it has 6 O at 2.23 to 2.28 Å, where Zr had 6 O at 2.10 Å. At a charge of 0, it has 6 O at 2.14 to 2.34 Å, where Zr had 6 O at 2.10 Å, and lies 0.3 Å off the site, and one O atom has moved 1.1 Å off its site, and two O have formed a bond of 1.50 Å. At a charge of −1 the defect has the localised hole. 75% of its orbital is on one O. The O's bond to Hf, of 1.99 Å, lengthens by 0.15 Å, its bond to Zr, of 2.03 Å, lengthens by 0.17 Å, and its bond to Ca, of 2.28 Å, lengthens by 0.06 Å.", "These energies put the crystal 53 meV per atom above its competing phases of other formulas, so it is taken as level with them, which narrows the chemical potentials' range or fixes them.", "At a charge of −1 the defect can capture an electron from the conduction-band bottom, which frees 4.48 eV. The atoms then move, by 3.2 amu^½ Å in mass-weighted distance, and give 1.32 eV to phonons, so the emission peaks at 3.16 eV. Of that relaxation, 0.39 eV is the correction for the cell's size, mostly for the ions' polarisation beyond it. The motion and its forces are only those within the cell. By the forces that set off that motion, the phonons' mean energy is 50 meV, and so the Huang–Rhys factor is 26. That makes the band 0.61 eV wide at half its height in the cold, and 0.70 eV at 300 K. The two states' parabolas cross 1.9 eV up, which is the classical barrier to capture without light. Any error in HSE06's gap passes into these energies. Stiff modes rule the phonons' mean energy, so the Huang–Rhys factor is a lower bound. The electron is taken from its band's edge, though by this method it first traps itself in this crystal, by 0.37 eV, which would lower the zero-phonon line by as much. In our tests of an earlier version of this method in GaN, emission peaks were 0.15 to 0.9 eV too low, or 4 to 26% of its gap.", "At a charge of +1, r²SCAN's own state would be stable. It is left out, since this method can't put a further hole's energy on the same footing as the trapped first one's, so the defect may well turn positive.", "These further numbers aren't settled. A state at a charge of +1 isn't counted, since this method can't put a further, loosely held hole on the same footing as the trapped first one. If it is counted, then by r²SCAN's own states, at +2, +1, 0 and −2, without the trapped one, (+1/−2) lies 0.56 eV above the valence-band top.", "By this method a hole also traps itself in the perfect crystal, by 0.34 eV, so no more than the rest of its depth binds it to the defect.", "These numbers aren't settled, and are only for information. Counted from the valence-band top, the runs put the level (0/−1) at 0.07 eV.", "O₂ is taken as no richer than at 1000 K and 1 bar, and all else is at 0 K. With the Fermi level less than 2.67 eV below the conduction-band bottom its energy is below zero, so it would form until it had pushed the Fermi level back. No growth is in equilibrium with so unstable a crystal. ", "HSE06 often makes so wide a gap too narrow, by a few tenths of an eV or, in the widest, by over 2 eV, so levels may lie further from one edge or both than is given, and one just inside the true gap may be missed. The edges' error also passes into the formation energies of charged states, and of those with a shallow or localised carrier.", "The chemical potentials rest on energies at 0 K in r²SCAN, by our DFT code, of the elements, the host and any competing phases, each relaxed within its symmetry and searched for lower magnetic states in small cells. Those phases were picked from lists of known and predicted crystals by earlier calculations and learned potentials' estimates, so one may have been missed. Unmeasured cells that seem to be only the host with a little of the guest weren't counted.", "The potentials depend on a compound of which our lists have no measured structure. If it isn't really so stable, the defect would usually cost less.", "Between the charges 0 and −2 this Ca's Bader charge changes by only 0.01 e, so the carriers that make that difference probably lie mostly on the host's atoms.", "This Ca has no valence electron left to give once the defect's charge is −2, so at 0 the further holes are on the host's atoms."], "on HSE06": ["Our DFT code then relaxed the perfect cell and six of the defect's structures in HSE06, on the same lattice. The perfect cell's atoms moved by up to 0.01 Å, which gained 0.09 eV, and the defect's structures were given the same moves beforehand. The valence-band top and the gap of 5.36 eV are HSE06's by our DFT code for the crystal's own cell, whose atoms were relaxed likewise, but on a k-mesh and with its symmetry kept. That widened the gap by 0.06 eV.", "At each structure's end our DFT code searched for a lower electronic state, with the net spin free. The atoms were held in that search, so it can miss a state that is lower only once they have moved. At a charge of +2 the state that counts is that search's, with opposed moments and no net spin, and lies 0.87 eV below the state with no net spin from which the search began, which is part of its gain on relaxing.", "At a charge of +2 the defect was also relaxed from the structure and spin that it has in DD-RSH-CAM, which gave no clearly lower state that it holds tightly.", "With r²SCAN, VASP also relaxed the states that are stable or nearly so in a larger supercell, of 144 atoms whose images lie 13.7 Å apart, and corrected them likewise. That changed their energies by −0.08 eV at 0, −0.03 eV at −1 and +0.03 eV at −2. HSE06 wasn't run in that cell, and its energies at those charges are given the same changes. Any other charge takes the change of the nearest one that was repeated without a trapped carrier. Where its own hole is spread and not trapped, that state takes the change of the one without it.", "As the Fermi level rises through the gap, the defect's charge goes from +1 to −2. (+1/−2) lies 0.67 eV above the valence-band top and 4.69 eV below the conduction-band bottom. It takes more than one electron at once (negative U), and there the charge 0 lies 0.18 eV higher and −1 lies 0.09 eV higher.", "Counting from the valence-band top, the study from r²SCAN's energies, in HSE06's gap of 5.30 eV on r²SCAN's structure, has (0/−1) unsettled at 0.07 eV; (−1/−2) at 0.82 eV. That study's energy at a charge of −1 isn't plain r²SCAN's, whose self-interaction tends to spread a carrier. The trapped hole's energy is taken from its orbital, as calculated in the same structure without that carrier.", "At a charge of −2, it has 6 O at 2.24 to 2.29 Å, where Zr had 6 O at 2.10 Å. At a charge of +1, with one unpaired electron and 81% of the atoms' spin on two O, it has 6 O at 2.12 to 2.43 Å, where Zr had 6 O at 2.10 Å, and lies 0.3 Å off the site, and one O atom has moved 1.4 Å off its site, and two O have formed a bond of 1.32 Å.", "At a charge of +2 it can rearrange, but the best such structure that was found misses being stable by 0.30 eV where it comes nearest: it has 6 O at 2.12 to 2.51 Å, where Zr had 6 O at 2.10 Å, and lies 0.9 Å off the site, and one O atom has moved 1.3 Å off its site, and two O have formed a bond of 1.30 Å.", "The defect's own relaxation in HSE06 gained 1.66 eV at +2, 0.12 eV at +1, 0.02 eV at 0, 0.01 eV at −1 and 0.01 eV at −2. With self-interaction taken out, the study in r²SCAN traps a hole 0.82 eV from the valence-band top, at a charge of −1. Methods can differ by half an eV or more on such a carrier, even on one structure.", "The following capture's numbers are only for information, and aren't settled, since one of its two states isn't counted as stable. At a charge of +1 the defect can capture an electron from the conduction-band bottom, which frees 4.51 eV. The atoms then move, by 3.5 amu^½ Å in mass-weighted distance, and give 1.63 eV to phonons, so the emission peaks at 2.89 eV. Of that relaxation, 0.37 eV is the correction for the cell's size, mostly for the ions' polarisation beyond it. The motion and its forces are only those within the cell. By the forces that set off that motion, the phonons' mean energy is 88 meV, and so the Huang–Rhys factor is 18. That makes the band 0.89 eV wide at half its height in the cold, and 0.92 eV at 300 K. The two states' parabolas cross 1.3 eV up, which is the classical barrier to capture without light. Any error in HSE06's gap passes into these energies. This capture is at the level (+1/0), 0.84 eV above the valence-band top and 4.51 eV below the conduction-band bottom. That isn't among the levels above, since the state at a charge of 0 misses being stable by 0.18 eV where it comes nearest. In that state, it has 6 O at 2.15 to 2.33 Å, where Zr had 6 O at 2.10 Å, and lies 0.3 Å off the site, and one O atom has moved 1.1 Å off its site, and two O have formed a bond of 1.47 Å.", "HSE06 often makes so wide a gap too narrow, by a few tenths of an eV or, in the widest, by over 2 eV, so levels may lie further from one edge or both than is given, and one just inside the true gap may be missed.", "The search can miss holes that are trapped on separate anions, and the hybrid was given a further start for them only where its notes say so, on one choice of atoms. So a state with several holes may lie lower than any here, by some tenths of an eV or more, which would move or add levels on the valence band's side."], "on DD-RSH-CAM": ["Our DFT code then relaxed the perfect cell and six of the defect's structures in DD-RSH-CAM, on the same lattice. The perfect cell's atoms moved by up to 0.02 Å, which gained 0.13 eV, and the defect's structures were given the same moves beforehand. The valence-band top and the gap of 6.52 eV are DD-RSH-CAM's by our DFT code for the crystal's own cell, whose atoms were relaxed likewise, but on a k-mesh and with its symmetry kept. That widened the gap by 0.09 eV. DD-RSH-CAM's share of exact exchange falls from 100% at short range to 22% at long range, which is the inverse of the crystal's electronic permittivity, and is half way between at 0.3 Å. Where a band edge is made of d levels whose shell isn't full, DD-RSH-CAM's gap can be far too wide: by 1 to 3 eV in the monoxides from MnO to NiO (Liu et al., 2020, J. Phys.: Condens. Matter 32, 015502). In our tests it is 0.7 eV too wide in TiO₂, whose shell is empty, and in LiCoO₂, whose cobalt has no moment, it is 6.5 eV where HSE06 gives 4.2.", "At each structure's end our DFT code searched for a lower electronic state, with the net spin free. The atoms were held in that search, so it can miss a state that is lower only once they have moved. At a charge of +2 the state that counts is that search's, with two unpaired electrons, and lies 0.07 eV below the state with no net spin from which the search began, which is part of its gain on relaxing.", "At a charge of +2 the defect was also relaxed from the structure and spin that it has in HSE06, which gave the state that counts, whose gain on relaxing is from there.", "With r²SCAN, VASP also relaxed the states that are stable or nearly so in a larger supercell, of 144 atoms whose images lie 13.7 Å apart, and corrected them likewise. That changed their energies by −0.08 eV at 0, −0.03 eV at −1 and +0.03 eV at −2. DD-RSH-CAM wasn't run in that cell, and its energies at those charges are given the same changes. Any other charge takes the change of the nearest one that was repeated without a trapped carrier. Where its own hole is spread and not trapped, that state takes the change of the one without it.", "As the Fermi level rises through the gap, the defect's charge goes from +2 to +1, then −1, then −2. (+2/+1) lies 0.86 eV above the valence-band top and 5.66 eV below the conduction-band bottom. (+1/−1) lies 1.36 eV above the valence-band top and 5.16 eV below the conduction-band bottom. It takes more than one electron at once (negative U), and there the charge 0 lies 0.30 eV higher. (−1/−2) lies 1.64 eV above the valence-band top and 4.88 eV below the conduction-band bottom.", "Counting from the valence-band top, the study from r²SCAN's energies, in HSE06's gap of 5.3 eV, has (0/−1) unsettled at 0.07 eV; (−1/−2) at 0.82 eV. That puts (−1/−2) 4.48 eV below HSE06's conduction-band bottom. That study's energy at a charge of −1 isn't plain r²SCAN's, whose self-interaction tends to spread a carrier. The trapped hole's energy is taken from its orbital, as calculated in the same structure without that carrier.", "At a charge of −2, it has 6 O at 2.25 to 2.29 Å, where Zr had 6 O at 2.09 Å. At a charge of −1, with one unpaired electron and 87% of the atoms' spin on one O, it has 6 O at 2.23 to 2.36 Å, where Zr had 6 O at 2.09 Å. At a charge of +1, with one unpaired electron and 87% of the atoms' spin on two O, it has 6 O at 2.11 to 2.44 Å, where Zr had 6 O at 2.09 Å, and lies 0.4 Å off the site, and one O atom has moved 1.4 Å off its site, and two O have formed a bond of 1.29 Å. At a charge of +2, with two unpaired electrons and 93% of the atoms' spin on three O, it has 6 O at 2.12 to 2.40 Å, where Zr had 6 O at 2.09 Å, and lies 0.8 Å off the site, and 2 O atoms have moved 0.9 to 1.0 Å off their sites, and two O have formed a bond of 1.29 Å.", "The defect's own relaxation in DD-RSH-CAM gained 0.13 eV at +2, 0.25 eV at +1, 0.06 eV at 0, 0.04 eV at −1 and 0.02 eV at −2. With self-interaction taken out, the study in r²SCAN traps a hole 0.82 eV from the valence-band top, at a charge of −1. Methods can differ by half an eV or more on such a carrier, even on one structure.", "The following capture's numbers are only for information, and aren't settled, since one of its two states isn't counted as stable. At a charge of +1 the defect can capture an electron from the conduction-band bottom, which frees 4.86 eV. The atoms then move, by 3.5 amu^½ Å in mass-weighted distance, and give 1.79 eV to phonons, so the emission peaks at 3.07 eV. Of that relaxation, 0.38 eV is the correction for the cell's size, mostly for the ions' polarisation beyond it. The motion and its forces are only those within the cell. By the forces that set off that motion, the phonons' mean energy is 96 meV, and so the Huang–Rhys factor is 19. That makes the band 0.98 eV wide at half its height in the cold, and 1.00 eV at 300 K. The two states' parabolas cross 1.3 eV up, which is the classical barrier to capture without light. Any error in DD-RSH-CAM's gap passes into these energies. This capture is at the level (+1/0), 1.66 eV above the valence-band top and 4.86 eV below the conduction-band bottom. That isn't among the levels above, since the state at a charge of 0 misses being stable by 0.30 eV where it comes nearest. In that state, it has 6 O at 2.15 to 2.33 Å, where Zr had 6 O at 2.09 Å, and lies 0.3 Å off the site, and one O atom has moved 1.2 Å off its site, and two O have formed a bond of 1.44 Å.", "The search didn't go past a charge of +2, at which two O are bonded to each other. Such a state can often take a further hole, so a higher charge may be stable.", "The search can miss holes that are trapped on separate anions, and the hybrid was given a further start for them only where its notes say so, on one choice of atoms. So a state with several holes may lie lower than any here, by some tenths of an eV or more, which would move or add levels on the valence band's side."]}, "run_times": ["HSE06 single point, with a search for lower states, in our DFT code, 2 runs (72 atoms): 240 to 493 s each on 8 vCPUs (AMD EPYC).", "HSE06 relaxation, with a search for lower states, in our DFT code, 7 runs (72 atoms): 308 to 4,585 s each on 8 vCPUs (AMD EPYC, Intel Xeon).", "HSE06 band edges of the host in our DFT code (6 atoms): 9 s on 16 vCPUs (AMD EPYC).", "HSE06 relaxation of the host's own cell in our DFT code (6 atoms): 38 s on 8 vCPUs (Intel Xeon).", "HSE06 band edges of the host in our DFT code (6 atoms): 15 s on 8 vCPUs (AMD EPYC).", "DD-RSH-CAM single point, with a search for lower states, in our DFT code, 2 runs (72 atoms): 341 to 762 s each on 8 vCPUs (AMD EPYC).", "DD-RSH-CAM relaxation, with a search for lower states, in our DFT code, 7 runs (72 atoms): 475 to 5,827 s each on 8 vCPUs (AMD EPYC, Intel Xeon).", "DD-RSH-CAM band edges of the host in our DFT code (6 atoms): 15 s on 16 vCPUs (AMD EPYC).", "DD-RSH-CAM relaxation of the host's own cell in our DFT code (6 atoms): 37 s on 8 vCPUs (AMD EPYC).", "DD-RSH-CAM band edges of the host in our DFT code (6 atoms): 45 s on 8 vCPUs (Intel Xeon).", "HSE06 single point of a reference in our DFT code, 2 runs (1 to 2 atoms): 13 to 41 s each on 8 vCPUs (AMD EPYC).", "r²SCAN single point, with a search for lower states, in our DFT code, 4 runs (72 atoms): 51 to 100 s each on 8 vCPUs (AMD EPYC, Intel Xeon).", "r²SCAN single point of a reference in our DFT code, 2 runs (1 to 2 atoms): 3 to 8 s each on 8 vCPUs (AMD EPYC)."]}